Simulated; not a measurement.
{"formula": "PtAu2F6", "space_group": "P2_1/c", "property": "Mössbauer parameters", "of": {"nucleus": "197Au"}, "method": {"name": "r²SCAN+rVV10", "program": "dft", "known_error": "Those of linear gold(I) were 11 to 38% too small, and those of square-planar gold(III) up to 1.9 mm/s off, most of all where the measured one is near zero."}, "notes": ["Spin–orbit coupling is left out, which can move the gradients at and beside Pt and Au. In our tests it moved some heavy elements' by next to nothing, and Bi's in Bi₂Se₃ by over half.", "The line was fitted to shifts from −1.47 to +2.45 mm/s, so one outside that range may be further off."], "caution": "The crystal's structure or ground state is in some doubt; see the notes after the results.", "values": {"sites": {"Au": {"isomer_shift_mm_per_s": null, "quadrupole_splitting_mm_per_s": 0.86, "Vzz_1e21_V_per_m2": 7.68, "asymmetry": 0.61, "Vzz_axis": "at 81° to its shortest bond (to F)"}}}, "structure": {"cell": {"a": 5.413, "b": 5.523, "c": 8.653, "beta": 98.77}, "sites": [["Pt", "2a", 0, 0, 0], ["Au", "4e", 0.4569, 0.1961, 0.7503], ["F", "4e", 0.0222, 0.5079, 0.7249], ["F", "4e", 0.2152, 0.2135, 0.5328], ["F", "4e", 0.3064, 0.6943, 0.5302]], "relaxed_in": "r²SCAN+rVV10", "starting_structure": "a calculated one from the Alexandria database"}, "ground_state": {"method": "r²SCAN+rVV10", "program": "dft", "energy_above_hull_meV_per_atom": 66, "magnetic_order": "none"}, "notes_on_the_results": {"notes": ["The parameters are for atoms at rest. Velocities are for the γ ray of 77.3 keV. The splitting has the sign of eQVzz, for the ground level's tabulated quadrupole moment Q of +547 mb (Stone, IAEA, INDC(NDS)-0833, 2021).", "At Au the isomer shift comes out as −4.46 mm/s.", "By Löwdin's projections in the DFT code, Au's d orbitals hold 9.66 electrons, and dxy + dx²−y² − (dxz + dyz)/2 − dz² is −0.03, with z along the axis of Vzz. These counts move charge from anions to cations, so they compare only between sites with like neighbours, and to about 0.03 electron. A positive imbalance makes Vzz more positive, but uneven p orbitals, which aren't counted, often outweigh it.", "The isomer shift is against a source in Pt, from the density at the nucleus by a straight line that is fitted to the measured shifts of 12 sites. It misses those by nearly a fifth of their range, so the shift isn't given as a value.", "The remaining notes are on the crystal's structure and ground state.", "The crystal's relaxation moved far from the starting structure.", "In our tests on compounds of Rh, Ir, Pd, Pt or Au with oxygen or a halogen, so narrow a gap in r²SCAN+rVV10 was typically 45 to 65% narrower than HSE06's, which may itself be too wide."]}, "run_times": {"this_property": ["r²SCAN+rVV10 single point with electric field gradients (18 atoms, 168 k-points): 28 s on 4 vCPUs (Intel Xeon).", "r²SCAN+rVV10 single point (18 atoms, 168 k-points): 17 s on 16 vCPUs (AMD EPYC).", "Together these used 6.4 vCPU-minutes."]}}